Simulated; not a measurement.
{"material": "amorphous Sn₆₂Ga₂₆W₁₂ oxide", "family": "amorphous oxide semiconductors", "design": {"base": "Sn", "second": "Ga", "second_percent": 26, "third": "W", "third_percent": 12, "fourth": null, "fourth_percent": 0}, "nominal_atomic_percent": {"Ga": 8.7, "O": 66.56, "Sn": 20.74, "W": 4.01}, "method": "One cell of this glass, which learned potentials quenched from the melt and DFT then relaxed. One cell's values scatter about the glass's. Springs kept the hot anions from pairing. So fast a quench leaves more disorder than a real glass has, and the composition may really crystallise or unmix. VASP then calculated the cells in r²SCAN+rVV10 at one k-point, without spin. A learned potential proposes how the ions follow a strain or a field, and directions in which it slides are pinned. That can leave one cell's modulus a fifth too high. The moduli are Voigt's averages, an upper bound. Neighbours are counted within 1.32 times the cation's usual distance to its three nearest anions, and their means are over the cations. The mean bond length averages each kind of bond's median. The formation energy is from the elements' crystals and molecules, with no correction. The electrons' responses are plain r²SCAN's. The spectrum is of independent electrons on a finer mesh, with the empty bands raised by HSE06's shift. Tauc's line is fitted where α is 30,000 to 200,000 per cm, and no gap is given where it ends well below the cells' lowest transitions. The index is at 633 nm, from ε∞ in a finite field, with that spectrum's dispersion.", "check_against_measurements": {"summary": "Against measurements on dense films and bulk glasses of oxides and oxynitrides, this method's mean error, and its root-mean-square error in a change, were: density 1% low and 5% (45 cases); Young's modulus 18% low and 21% (29 cases); index 1% high and 3% (34 cases); dielectric constant κ 3% low and 37% (76 cases); Tauc gap 13% low and 23% (31 cases, and 1 with no value). Over amorphous materials of all sorts, they were 1% high and 2% for 50 bond lengths, and 1% high and 13% for 53 coordination numbers. No formation energy or thermal conductivity was compared.", "properties": {"density": {"bar": "met", "least_change_taken_as_resolved": "12%"}, "Young's modulus": {"bar": "missed, with an error in a change of 21% (23% among films), against a bar of 11% and 64% for predicting no change", "least_change_taken_as_resolved": "26%"}, "refractive index": {"bar": "missed, with an error in a change of 4.1% among films, against a bar of 3.5% and 19% for predicting no change", "least_change_taken_as_resolved": "7%"}, "dielectric constant κ": {"bar": "missed, with an error in a change of 37% (45% among films), against a bar of 15% and 90% for predicting no change", "least_change_taken_as_resolved": "57%"}, "mean bond length": {"bar": "missed, with an error in a change of 2.7% among films, against a bar of 2% and 22% for predicting no change", "least_change_taken_as_resolved": "4%"}, "mean coordination number": {"bar": "missed, with an error in a change of 13% (15% among films), against a bar of 10% and 69% for predicting no change", "least_change_taken_as_resolved": "17%"}}}, "atoms_in_the_cell": {"Ga": 8, "O": 66, "Sn": 21, "W": 4}, "density_g_per_cm3": 6.483, "youngs_modulus_gpa": 131.515, "mean_coordination": 5.606, "mean_bond_length_angstrom": 2.014, "formation_energy_ev_per_atom": -1.874, "bulk_modulus_gpa": 102.508, "shear_modulus_gpa": 51.127, "failures": [], "structure_from_the_learned_potential": {"cubic_cell_side_angstrom": 10.767, "positions_angstrom": {"Ga": [[2.967, 0.894, 3.548], [9.776, 6.563, 5.007], [9.974, 8.911, 9.05], [4.592, 1.831, 1.306], [1.138, 8.971, 6.388], [0.881, 6.193, 2.272], [3.753, 5.282, 3.383], [7.829, 9.291, 6.255]], "O": [[7.575, 10.103, 4.504], [0.6, 9.668, 8.039], [1.864, 5.417, 8.166], [3.118, 6.738, 4.429], [4.182, 3.5, 4.142], [10.604, 9.388, 4.979], [10.596, 7.206, 8.421], [1.883, 2.207, 4.447], [7.973, 3.978, 3.625], [0.328, 8.358, 10.554], [8.586, 2.92, 7.548], [6.283, 4.302, 5.966], [5.86, 2.982, 2.101], [7.244, 9.724, 1.761], [2.404, 2.574, 7.608], [8.349, 4.523, 0.689], [8.348, 6.868, 10.102], [7.7, 6.737, 2.226], [1.421, 0.158, 6.074], [3.823, 6.633, 1.928], [1.758, 0.405, 10.058], [1.404, 7.981, 2.375], [0.206, 5.76, 0.578], [3.889, 0.793, 5.232], [8.972, 10.246, 9.69], [2.258, 9.858, 3.663], [5.518, 9.664, 9.26], [10.445, 0.579, 3.514], [2.004, 4.797, 2.825], [5.964, 7.636, 0.392], [5.815, 5.196, 0.276], [6.937, 1.367, 8.491], [10.048, 2.748, 5.188], [4.744, 0.616, 2.836], [3.552, 10.589, 8.075], [7.066, 5.449, 8.16], [3.75, 9.369, 1.23], [4.762, 6.926, 8.654], [5.639, 0.78, 0.197], [9.316, 5.407, 6.387], [0.022, 3.04, 1.914], [10.405, 5.587, 3.551], [8.298, 7.672, 4.935], [5.661, 5.386, 3.469], [2.742, 1.704, 1.8], [8.791, 0.2, 6.705], [5.944, 9.802, 6.479], [9.629, 8.666, 2.64], [0.615, 7.237, 5.773], [5.418, 7.087, 6.39], [10.738, 1.744, 7.712], [9.759, 2.002, 10.468], [9.994, 4.669, 8.88], [4.739, 4.467, 8.609], [6.517, 1.944, 4.845], [2.805, 8.134, 6.825], [0.778, 10.51, 1.514], [3.971, 2.341, 10.112], [1.143, 4.44, 5.753], [8.463, 8.278, 7.665], [1.253, 3.195, 10.205], [5.331, 8.82, 3.739], [2.79, 5.33, 10.56], [4.931, 2.166, 7.228], [2.804, 7.886, 9.978], [3.792, 4.859, 6.322]], "Sn": [[5.024, 0.961, 8.987], [2.924, 3.827, 9.201], [1.955, 9.381, 0.255], [4.613, 8.726, 7.636], [5.649, 0.012, 4.561], [1.203, 6.583, 9.736], [8.957, 1.174, 8.75], [3.456, 2.738, 5.844], [7.512, 8.488, 3.248], [8.826, 6.329, 8.135], [10.154, 3.955, 0.044], [4.325, 6.587, 10.67], [2.253, 6.163, 6.235], [10.382, 3.762, 7.009], [3.493, 8.277, 3.069], [0.592, 3.66, 3.816], [5.771, 9.604, 0.525], [1.709, 0.649, 8.027], [6.842, 2.5, 6.757], [1.003, 1.654, 0.753], [10.328, 0.784, 5.556]], "W": [[6.283, 3.698, 3.704], [5.47, 5.516, 7.276], [0.247, 9.614, 3.168], [7.38, 6.043, 0.61]]}}, "structure_relaxed_by_dft": {"cubic_cell_side_angstrom": 10.744, "positions_angstrom": {"Ga": [[2.954, 0.895, 3.547], [9.736, 6.548, 4.988], [9.928, 8.884, 9.03], [4.588, 1.834, 1.309], [1.128, 8.965, 6.367], [0.867, 6.171, 2.258], [3.755, 5.262, 3.363], [7.817, 9.273, 6.233]], "O": [[7.586, 10.111, 4.474], [0.585, 9.657, 8.026], [1.871, 5.411, 8.142], [3.12, 6.726, 4.416], [4.189, 3.493, 4.133], [10.526, 9.384, 4.961], [10.576, 7.187, 8.381], [1.879, 2.217, 4.454], [7.988, 4.009, 3.632], [0.32, 8.333, 10.536], [8.572, 2.93, 7.553], [6.28, 4.291, 5.935], [5.866, 2.974, 2.114], [7.257, 9.697, 1.728], [2.4, 2.575, 7.594], [8.317, 4.483, 0.691], [8.326, 6.84, 10.082], [7.683, 6.727, 2.229], [1.413, 0.164, 6.053], [3.806, 6.62, 1.911], [1.759, 0.41, 10.037], [1.398, 7.962, 2.381], [0.189, 5.74, 0.569], [3.892, 0.788, 5.228], [8.93, 10.221, 9.686], [2.259, 9.824, 3.674], [5.526, 9.631, 9.222], [10.49, 0.592, 3.498], [1.997, 4.779, 2.82], [5.949, 7.605, 0.377], [5.791, 5.165, 0.27], [6.925, 1.372, 8.492], [10.012, 2.754, 5.185], [4.739, 0.604, 2.825], [3.546, 10.567, 8.063], [7.048, 5.41, 8.141], [3.738, 9.349, 1.222], [4.723, 6.896, 8.611], [5.636, 0.774, 0.195], [9.295, 5.391, 6.374], [0.011, 3.036, 1.918], [10.367, 5.57, 3.537], [8.255, 7.661, 4.941], [5.662, 5.4, 3.467], [2.722, 1.691, 1.794], [8.769, 0.206, 6.702], [5.938, 9.809, 6.453], [9.614, 8.618, 2.644], [0.61, 7.238, 5.729], [5.448, 7.096, 6.384], [10.719, 1.75, 7.718], [9.733, 1.973, 10.464], [9.988, 4.668, 8.872], [4.73, 4.457, 8.613], [6.533, 1.944, 4.84], [2.8, 8.128, 6.806], [0.744, 10.469, 1.497], [3.962, 2.333, 10.102], [1.14, 4.443, 5.744], [8.419, 8.262, 7.664], [1.243, 3.174, 10.188], [5.341, 8.803, 3.729], [2.764, 5.308, 10.553], [4.927, 2.171, 7.216], [2.797, 7.863, 9.935], [3.795, 4.867, 6.313]], "Sn": [[5.019, 0.963, 8.969], [2.913, 3.814, 9.195], [1.952, 9.361, 0.228], [4.616, 8.718, 7.604], [5.656, 0.031, 4.543], [1.187, 6.559, 9.71], [8.936, 1.165, 8.738], [3.453, 2.732, 5.832], [7.513, 8.485, 3.236], [8.796, 6.312, 8.114], [10.121, 3.933, 0.051], [4.309, 6.554, 10.638], [2.244, 6.164, 6.216], [10.374, 3.756, 7.011], [3.508, 8.256, 3.063], [0.575, 3.652, 3.813], [5.771, 9.575, 0.508], [1.704, 0.654, 8.008], [6.835, 2.507, 6.755], [0.975, 1.639, 0.765], [10.291, 0.784, 5.52]], "W": [[6.297, 3.712, 3.719], [5.442, 5.511, 7.263], [0.274, 9.566, 3.16], [7.357, 6.015, 0.619]]}}, "run_times": ["melt and quench on the learned potential PET-MAD-S 1.6, 6 runs (96 to 104 atoms): 8,340 to 12,938 s each on 4 vCPUs (AMD EPYC).", "r²SCAN+rVV10 relaxation in VASP, 6 runs (96 to 104 atoms): 800 to 2,814 s each on 16 vCPUs (AMD EPYC, Intel Xeon).", "r²SCAN response to a field in VASP, 4 runs (96 to 104 atoms): 1,415 to 4,042 s each on 16 vCPUs (AMD EPYC, Intel Xeon).", "r²SCAN+rVV10 force constants in VASP, 4 runs (96 to 104 atoms): 1,272 to 1,874 s each on 16 vCPUs (AMD EPYC, Intel Xeon).", "r²SCAN+rVV10 elastic constants in VASP, 6 runs (96 to 104 atoms): 2,032 to 6,378 s each on 16 vCPUs (AMD EPYC, Intel Xeon).", "HSE06 levels in VASP, 4 runs (96 to 104 atoms): 232 to 439 s each on 16 vCPUs (AMD EPYC, Intel Xeon).", "r²SCAN optical spectrum in VASP, 4 runs (96 to 104 atoms): 1,217 to 2,025 s each on 16 vCPUs (AMD EPYC, Intel Xeon).", "r²SCAN response to a field in VASP (again, by damped steps, as the Born charges had missed their sum rule) (104 atoms): 5,904 s on 16 vCPUs (AMD EPYC)."]}